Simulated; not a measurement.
{"film": "amorphous In–Ga oxide (In:Ga = 2:1)", "defect": "one added H", "method": "Plane-wave PAW DFT in VASP 6.6.1, with the potentials In_d, Ga_d_GW, Zn, O and H, at 450 eV, in a periodic amorphous cell of about 72 metal atoms, made self-consistent at the one k-point (¼, ¼, ¼). Each run begins with a rough one in PBEsol, which in a charged cell gives a BRMIX warning, as it starts from neutral atoms. Every run is a single point at a structure that r²SCAN relaxed in our DFT code, in a cell that a learned potential had quenched. A defect's structure is a minimum from a search about one site. It needn't be the lowest there, nor its charge the stable one. The cell has one defect for about 100 O, and a uniform background cancels any charge. Its O are matched to the perfect film's by the least movement, which also names any vacant site, and a distance from the defect is from the nearest of that site and its H. r²SCAN and LAK are meta-GGAs, and HSE06 is a screened hybrid. A quadrupole coupling, as NMR sees it, is C_Q = eQV_zz/h, where V_zz is the largest principal value in size of the electric field gradient at the nucleus, with the atoms at rest and no spin. η is that tensor's asymmetry, from 0 to 1, and near 1 the sign of C_Q means little. Q is 2.85783 for ²H, −25.58 for ¹⁷O, 772 for ¹¹⁵In, 107 for ⁷¹Ga and 122 for ⁶⁷Zn, in mb (Pyykkö, Mol. Phys. 116, 1328, 2018), the last good to 8%. The cores are frozen, so their polarisation is left out. The atoms described are any H, any hydroxyl's O, the nearest metal to any H on metal and, where electrons are trapped, the nearby metal or pair of metals whose spheres gain most s electrons in r²SCAN. Beside an H, those must also match the metals that hold the electrons in our DFT code. If that leaves no O or no metal, the most changed one is added, which is that within 4 Å whose 1s level the defect moves most, up or down. In, Ga and Zn count as bonded to O within 2.65, 2.35 and 2.5 Å, and to H within 2.45, 2.2 and 2.25, and H to O within 1.3.", "film's_making": "The film is modelled by 8 cubic, periodic and stoichiometric cells of 180 atoms, with no surface and no hydrogen of their own. A learned potential cooled each from a melt, at 10 K/ps from 1,900 to 700 K, at no pressure. r²SCAN relaxed the cells to zero pressure, though a cube keeps a shear stress of about 1 GPa, and aged them: it put a vacancy (neutral, and +2) or a proton at each O, or a hydride beside each metal atom, relaxed, undid that and relaxed again, and kept any form that was over 0.04 eV lower with no O–O or metal–metal bond. A wider search can still find lower ones. A sputtered or ALD film isn't made so, and its structure may differ.", "known_errors": "Against PySCF's r²SCAN with all electrons in 11 small molecules, the gradients at In, Ga and Zn were on average 10 to 12% too small with the usual potentials, and 2 to 4% with semicore ones, which free the next s and p shells. With either they were about 4% too small at O, and 3% too large at H. In four cells of amorphous InGaZnO₄, semicore potentials raised In's by 10%, Ga's by 9% and Zn's by 4%. No value here is corrected for that. In five defects' cells with the usual potentials, a cutoff of 600 eV or four k-points moved an element's in r²SCAN by under 1% on average. No larger cell was tried, and no second code has repeated a film.", "lab_check": "Against seven measured couplings of Zn, Ga and O in crystalline oxides and hydroxides, r²SCAN's median miss was 20%, which misses our bar of 15%, LAK's 20% and HSE06's 18%. r²SCAN's were 20 to 26% too small at three Ga, 43% at the one Zn, and up to 17% too large at three O. With semicore potentials, which we tried afterwards, its median miss was 18%. We found none at In or H, or in a film.", "series": "Quadrupole couplings: added H atoms in amorphous In–Ga oxide (In:Ga = 2:1)", "cell": {"name": "cell 7, site 164", "atoms_with_no_defect": "In48 Ga24 O108", "side_Å": 13.21, "film's_density_g/cm³": 6.44}, "charge": "+1", "hydrogen_is": "a hydroxyl", "atoms_within_4_Å_of_the_defect_or_described_below,_by_their_numbers_in_this_cell,_xyz_in_Å": "H 180: 0.00 0.00 0.00; O 129: 0.96 0.03 0.22; O 153: -1.40 0.53 0.75; In 7: 0.05 0.56 2.25; O 98: -0.42 1.50 -1.99; In 39: 1.77 1.56 -1.02; In 42: 1.33 -2.21 0.66; O 101: 0.30 -2.42 -1.10; In 13: -1.29 2.42 -0.17; O 155: 0.28 -1.72 2.37; Ga 62: -1.63 0.13 -2.57; O 164: -2.37 -1.29 -1.64; In 28: -3.15 -0.47 0.29; Ga 64: 1.11 -1.66 -2.55; O 156: 2.55 -0.79 -1.88; O 87: 0.75 3.29 -0.29; Ga 58: -1.46 -2.95 -1.20; O 107: -0.38 2.79 2.14; O 109: 2.04 1.12 2.71; O 117: -0.26 -0.84 -3.53; O 114: -3.19 1.38 -1.10; O 83: -2.27 -2.82 0.51; O 141: 3.24 -1.51 1.03; O 124: 3.51 1.24 0.11; Ga 54: 3.40 0.26 1.76", "nuclei": [{"nucleus": "²H of atom 180", "is": "a hydroxyl's H", "neighbours_(and_how_many_O_each_metal_has)": "nearest O at 0.989 and 1.67 Å; its O has In at 2.13 Å (6 O), In at 2.29 Å (6 O), In at 2.31 Å (5 O)", "C_Q_MHz": {"r²SCAN": 0.216, "LAK": 0.214, "HSE06": 0.219}, "η": {"r²SCAN": 0.06, "LAK": 0.06, "HSE06": 0.06}}, {"nucleus": "¹⁷O of atom 129", "is": "a hydroxyl's O", "neighbours_(and_how_many_O_each_metal_has)": "In at 2.13 Å (6 O), In at 2.29 Å (6 O), In at 2.31 Å (5 O); H at 0.989 Å", "from_the_defect_Å": 0.99, "in_the_perfect_film": "Ga at 2.00 Å (5 O), In at 2.11 Å (6 O), In at 2.16 Å (6 O), In at 2.21 Å (5 O)", "moved_from_there_Å": 0.54, "in_the_perfect_film_in_r²SCAN": {"C_Q_MHz": -2.72, "η": 0.35}, "C_Q_MHz": {"r²SCAN": -4.18, "LAK": -4.57, "HSE06": 4.14}, "η": {"r²SCAN": 0.96, "LAK": 0.82, "HSE06": 0.99}}, {"nucleus": "⁷¹Ga of atom 54", "is": "the most changed metal within 4 Å", "neighbours": "O at 1.87, 1.91, 1.92, 1.92 and 2.17 Å; nearest metal Ga at 2.94 Å", "from_the_defect_Å": 3.84, "in_the_perfect_film": "O at 1.88, 1.89, 1.91, 2.00 and 2.02 Å; nearest metal In at 3.10 Å", "moved_from_there_Å": 0.37, "in_the_perfect_film_in_r²SCAN": {"C_Q_MHz": 14.7, "η": 0.83}, "C_Q_MHz": {"r²SCAN": 21.7, "LAK": 21.9, "HSE06": 22.3}, "η": {"r²SCAN": 0.45, "LAK": 0.45, "HSE06": 0.45}}], "other_atoms_within_4_Å": {"columns": "the atom (and its neighbours), its distance from the defect in Å, C_Q in MHz in the perfect film in r²SCAN, the same here in r²SCAN, LAK and HSE06, and η here in r²SCAN", "rows": ["O 153 (In3) 1.67 5.70 4.46 4.10 4.75 0.27", "In 7 (6 O) 2.32 264 -252 -251 -265 0.55", "O 98 (In3Ga) 2.53 2.05 -2.14 -2.09 -2.14 0.88", "In 39 (6 O) 2.57 245 223 220 235 0.84", "In 42 (5 O) 2.67 172 188 188 198 0.65", "O 101 (InGa2) 2.67 5.72 5.65 5.26 5.90 0.15", "In 13 (6 O) 2.75 172 188 187 197 0.67", "O 155 (In4) 2.94 2.00 -1.70 1.50 -1.86 0.98", "Ga 62 (4 O, was 5 O) 3.04 19.5 19.3 19.5 19.9 0.89", "O 164 (InGa2) 3.16 -3.81 -3.90 -3.73 -4.01 0.57", "In 28 (7 O) 3.20 -163 -165 -167 -172 0.81", "Ga 64 (4 O) 3.24 14.3 14.9 14.9 15.5 0.91", "O 156 (In3Ga) 3.26 -3.43 -3.80 -3.67 -3.87 0.78", "O 87 (In4) 3.38 1.58 1.89 1.76 2.03 0.31", "Ga 58 (5 O) 3.50 8.9 9.1 9.1 9.2 0.10", "O 107 (In3Ga) 3.54 2.82 2.73 2.49 2.92 0.69", "O 109 (InGa2) 3.57 -3.58 4.75 4.44 4.95 0.79", "O 117 (InGa3) 3.63 2.39 2.55 2.44 2.62 0.46", "O 114 (In4, was In4Ga) 3.65 2.13 1.74 1.61 1.84 0.70", "O 83 (In3Ga) 3.66 3.18 -3.07 -2.90 -3.19 0.98", "O 141 (In3Ga) 3.72 1.95 3.07 2.88 3.20 0.92", "O 124 (InGa2) 3.73 4.82 5.18 4.85 5.40 0.53"]}, "run_times": ["r²SCAN ground state, with core levels and field gradients, in VASP, 2 runs (180 to 181 atoms): 697 to 745 s each on 16 vCPUs (AMD EPYC, Intel Xeon).", "LAK ground state, with core levels and field gradients, in VASP (181 atoms): 1,421 s on 16 vCPUs (AMD EPYC).", "HSE06 ground state, with core levels and field gradients, in VASP (181 atoms): 3,995 s on 16 vCPUs (AMD EPYC)."]}